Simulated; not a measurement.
{"material": "amorphous Ta₀.₈Ba₀.₂O₂.₂ on SiGe₃", "family": "amorphous insulators on silicon, germanium and other cubic channels", "design": {"channel": "SiGe3", "host": "Ta", "guest": "Ba", "share": 0.2, "nitrogen": 0}, "what": "one periodic stack of amorphous Ta₀.₈Ba₀.₂O₂.₂ and SiGe₃(001), with two interfaces", "formula": "Ba7Ta28Ge64O93Si24", "method": "A stack is periodic, with two abrupt interfaces on SiGe₃(001), and has no native oxide, interlayer, hydrogen or fixed charge. The insulator has just enough extra anions to take the electrons of the faces' cut bonds. The channel is an unstrained, ordered cell of eight atoms, and not a random alloy. The insulator was melted and quenched between the faces by the learned potential PET-MAD, with every mass set to 25 u, under restraints that keep the channel whole, its back bonds free of anions, the anions apart and the film unpolarised. Then r²SCAN relaxed it for up to about eight steps at one k-point, with the channel's inner planes held, and lined up the two sides by the potentials at their atoms. The insulator's edges are medians over 6 cells of the glass alone, which PET-MAD quenched and r²SCAN relaxed. They are from PBE0 with 1/ε∞ of exact exchange, in one snapshot of PET-MAD's zero-point and 300 K vibrations. The channel's edges are HSE06's at r²SCAN's lattice, with the valence edge raised as spin–orbit coupling raises r²SCAN's. The code is our DFT code, but for the channel's lattice and spin–orbit shift and the glass's ε∞, which are VASP's.", "check_against_measurements": {"summary": "This method failed its check, against internal photoemission from one group on 12 channels and photoemission from seven groups on silicon. Between channels, a change in the insulator's conduction edge over the channel's valence edge was 0.68 eV off (root mean square), where 0.5 was allowed and predicting no change gives 0.70. A change of insulator was 0.69 eV off for electrons, against 0.64, and 0.87 for holes, against 0.92. Without silica, both were about twice as far off as predicting no change. Against internal photoemission, the conduction edges of insulators other than silica lay 0.5 eV too low on silicon, on average, and 0.5 eV too high on germanium. Barriers for holes were 0.7 eV too high on average, and Al₂O₃'s and HfO₂'s on silicon 0.9 to 2.3 eV too high. Nine of the alloy channels weren't compared, SiGe among them. The channel's gap, which the barrier for electrons subtracts, is unchecked, as are the density, the permittivity and the bonds.", "properties": {}}, "caveats": ["The potential feels no long-range field, and it sets where the ions near the interface end up, and so the interface's dipole. Melting eight pairs again in r²SCAN moved their mean barriers by up to 0.7 eV, and the standard errors leave that out.", "A stack has a gap if r²SCAN gives it over 0.3 eV at its one k-point. The others are averaged in, and the mean is unsound if they are the majority.", "By our own rule, a cell is partly crystallised if its cations' strongest Bragg peak is over half a perfect crystal's. Glassy ones have 0.15 to 0.4 of it, and some lie between.", "The hybrid's gaps of these glasses can miss those of real films by about 2 eV either way. Silica's is 9.9 eV against a measured 8.9 (Afanas'ev and Stesmans, 2000)."], "this_stack": {"electron_barrier_ev": 1.661, "hole_barrier_ev": 3.225, "r2scan_gap_at_one_k_point_ev": 1.262}, "mean_of_all_stacks": {"electron_barrier_ev": 1.442, "hole_barrier_ev": 3.443, "percent_with_a_gap": 100.0}, "partly_crystallised": false, "strongest_bragg_peak_of_the_cations": 0.274, "mean_atom_of_the_channel_faces": {"bonds_to_insulator_anions": 2.062, "bonds_to_insulator_cations": 0.0, "bonds_along_the_face": 0.0, "share_with_under_four_bonds": 0.0}, "largest_force_left_ev_angstrom": 0.135, "quench_ps": 13.8, "structure_from_learned_potential": {"lattice_angstrom": [[11.229, 0.0, 0.0], [0.0, 11.229, 0.0], [0.0, 0.0, 32.688]], "sites_fractional": [["Ge", 0.0167, 0.0073, 0.4271], ["Ge", 0.2249, 0.2145, 0.4264], ["Ge", 0.982, 0.4839, 0.4291], ["Ge", 0.2689, 0.7627, 0.426], ["Ge", 0.485, 0.9738, 0.4327], ["Ge", 0.7779, 0.2716, 0.42], ["Ge", 0.5271, 0.5281, 0.4243], ["Ge", 0.7497, 0.7316, 0.4326], ["Ge", 0.3722, 0.1088, 0.386], ["Ge", 0.3794, 0.6273, 0.3823], ["Ge", 0.8861, 0.1231, 0.3824], ["Ge", 0.876, 0.6206, 0.3846], ["Si", 0.1277, 0.3743, 0.3884], ["Si", 0.1315, 0.8776, 0.3844], ["Si", 0.6273, 0.3782, 0.3835], ["Si", 0.6353, 0.876, 0.3904], ["Si", 0.2493, 0.9961, 0.3418], ["Si", 0.249, 0.4976, 0.3449], ["Si", 0.7499, 0.9995, 0.3452], ["Si", 0.7483, 0.501, 0.3425], ["Ge", 0.0077, 0.2556, 0.3426], ["Ge", 0.0031, 0.7511, 0.3445], ["Ge", 0.4982, 0.2472, 0.3454], ["Ge", 0.5088, 0.7583, 0.3439], ["Ge", 0.1264, 0.1236, 0.3006], ["Ge", 0.3736, 0.3764, 0.3006], ["Ge", 0.1264, 0.6236, 0.3006], ["Ge", 0.3736, 0.8764, 0.3006], ["Ge", 0.6264, 0.1236, 0.3006], ["Ge", 0.8736, 0.3764, 0.3006], ["Ge", 0.6264, 0.6236, 0.3006], ["Ge", 0.8736, 0.8764, 0.3006], ["Ge", 0.0014, 0.9986, 0.2567], ["Ge", 0.2486, 0.2514, 0.2567], ["Ge", 0.0014, 0.4986, 0.2567], ["Ge", 0.2486, 0.7514, 0.2567], ["Ge", 0.5014, 0.9986, 0.2567], ["Ge", 0.7486, 0.2514, 0.2567], ["Ge", 0.5014, 0.4986, 0.2567], ["Ge", 0.7486, 0.7514, 0.2567], ["Ge", 0.3736, 0.1236, 0.2137], ["Ge", 0.3736, 0.6236, 0.2137], ["Ge", 0.8736, 0.1236, 0.2137], ["Ge", 0.8736, 0.6236, 0.2137], ["Si", 0.1264, 0.3764, 0.2137], ["Si", 0.1264, 0.8764, 0.2137], ["Si", 0.6264, 0.3764, 0.2137], ["Si", 0.6264, 0.8764, 0.2137], ["Si", 0.2486, 0.9986, 0.1718], ["Si", 0.2486, 0.4986, 0.1718], ["Si", 0.7486, 0.9986, 0.1718], ["Si", 0.7486, 0.4986, 0.1718], ["Ge", 0.0014, 0.2514, 0.1718], ["Ge", 0.0014, 0.7514, 0.1718], ["Ge", 0.5014, 0.2514, 0.1718], ["Ge", 0.5014, 0.7514, 0.1718], ["Ge", 0.1264, 0.1236, 0.1288], ["Ge", 0.3736, 0.3764, 0.1288], ["Ge", 0.1264, 0.6236, 0.1288], ["Ge", 0.3736, 0.8764, 0.1288], ["Ge", 0.6264, 0.1236, 0.1288], ["Ge", 0.8736, 0.3764, 0.1288], ["Ge", 0.6264, 0.6236, 0.1288], ["Ge", 0.8736, 0.8764, 0.1288], ["Ge", 0.0063, 0.0001, 0.0826], ["Ge", 0.2482, 0.2534, 0.0839], ["Ge", 0.9997, 0.5036, 0.0847], ["Ge", 0.2475, 0.7527, 0.0832], ["Ge", 0.4953, 0.0111, 0.0837], ["Ge", 0.7469, 0.2472, 0.0819], ["Ge", 0.5083, 0.4946, 0.0825], ["Ge", 0.743, 0.7533, 0.085], ["Ge", 0.3427, 0.1072, 0.0388], ["Ge", 0.3826, 0.6299, 0.0422], ["Ge", 0.8754, 0.1184, 0.0388], ["Ge", 0.858, 0.6152, 0.0431], ["Si", 0.1312, 0.3898, 0.0417], ["Si", 0.1324, 0.8801, 0.0368], ["Si", 0.6229, 0.3652, 0.0351], ["Si", 0.6357, 0.8957, 0.0437], ["Si", 0.2482, 0.9307, 0.9753], ["Si", 0.279, 0.492, 0.0001], ["Si", 0.7791, 0.9724, 0.9942], ["Si", 0.7714, 0.4706, 0.9959], ["Ge", 0.9866, 0.2762, 0.0021], ["Ge", 0.9753, 0.7576, 0.005], ["Ge", 0.4594, 0.2485, 0.9946], ["Ge", 0.489, 0.7921, 0.0047], ["Ta", 0.3506, 0.5338, 0.8025], ["O", 0.2366, 0.1203, 0.6279], ["O", 0.2408, 0.1002, 0.8711], ["Ta", 0.116, 0.698, 0.7555], ["O", 0.5981, 0.8086, 0.649], ["O", 0.9297, 0.2534, 0.5818], ["O", 0.3928, 0.2952, 0.7081], ["O", 0.5223, 0.0405, 0.4791], ["O", 0.0036, 0.3618, 0.7966], ["O", 0.6616, 0.4468, 0.5981], ["O", 0.6254, 0.2723, 0.7543], ["O", 0.6539, 0.0428, 0.6933], ["Ta", 0.1399, 0.6847, 0.9202], ["Ta", 0.0467, 0.3867, 0.5842], ["Ta", 0.1451, 0.2746, 0.775], ["Ta", 0.1185, 0.1469, 0.9104], ["O", 0.2088, 0.4215, 0.8142], ["O", 0.4909, 0.8635, 0.7245], ["O", 0.9941, 0.4554, 0.5322], ["Ba", 0.9755, 0.7167, 0.6369], ["Ta", 0.4521, 0.2617, 0.7579], ["O", 0.4801, 0.1813, 0.9458], ["O", 0.4347, 0.9533, 0.8886], ["O", 0.4969, 0.5129, 0.9235], ["O", 0.0541, 0.2283, 0.9564], ["O", 0.7115, 0.9292, 0.7633], ["O", 0.1228, 0.5448, 0.5804], ["O", 0.7387, 0.126, 0.812], ["O", 0.4514, 0.5055, 0.4712], ["O", 0.535, 0.7271, 0.8792], ["O", 0.7839, 0.2524, 0.6582], ["O", 0.3052, 0.2932, 0.9059], ["O", 0.823, 0.9097, 0.6773], ["Ta", 0.4021, 0.1243, 0.896], ["O", 0.2267, 0.0523, 0.949], ["O", 0.5312, 0.3047, 0.5016], ["O", 0.5727, 0.7399, 0.961], ["O", 0.2552, 0.5633, 0.9552], ["O", 0.2807, 0.6456, 0.544], ["Ta", 0.3637, 0.7668, 0.5159], ["O", 0.1178, 0.1162, 0.4477], ["O", 0.9218, 0.5084, 0.8591], ["O", 0.0676, 0.2848, 0.875], ["O", 0.3883, 0.8966, 0.9815], ["O", 0.976, 0.8326, 0.7552], ["O", 0.3745, 0.9185, 0.8095], ["O", 0.2187, 0.4645, 0.494], ["Ta", 0.6592, 0.865, 0.6958], ["O", 0.8598, 0.8421, 0.8302], ["Ta", 0.3704, 0.9392, 0.751], ["Ta", 0.0655, 0.4273, 0.8482], ["O", 0.2327, 0.7054, 0.4738], ["Ta", 0.2631, 0.3826, 0.6749], ["O", 0.9151, 0.4726, 0.6164], ["O", 0.0438, 0.7413, 0.5264], ["O", 0.2764, 0.0331, 0.7125], ["O", 0.1385, 0.3643, 0.6363], ["O", 0.4572, 0.432, 0.7771], ["Ta", 0.4055, 0.811, 0.8561], ["O", 0.6455, 0.6141, 0.445], ["O", 0.7965, 0.7512, 0.484], ["O", 0.3784, 0.4944, 0.8594], ["O", 0.0049, 0.0469, 0.8927], ["Ta", 0.8858, 0.6757, 0.8507], ["O", 0.838, 0.7872, 0.5656], ["O", 0.3036, 0.5343, 0.6721], ["Ta", 0.7721, 0.4102, 0.6383], ["O", 0.1949, 0.8232, 0.9464], ["O", 0.3722, 0.3867, 0.5565], ["Ta", 0.8325, 0.1256, 0.5629], ["O", 0.6732, 0.0581, 0.5452], ["Ba", 0.4458, 0.5606, 0.6051], ["Ta", 0.366, 0.3857, 0.4999], ["O", 0.3914, 0.85, 0.4516], ["O", 0.8725, 0.8642, 0.9823], ["O", 0.1583, 0.3258, 0.721], ["O", 0.3087, 0.2312, 0.7863], ["O", 0.4904, 0.0872, 0.7587], ["O", 0.1651, 0.5202, 0.8901], ["O", 0.8645, 0.382, 0.4473], ["Ta", 0.8225, 0.8006, 0.7711], ["O", 0.7583, 0.6709, 0.8877], ["O", 0.0889, 0.1263, 0.778], ["O", 0.7975, 0.0637, 0.6148], ["O", 0.72, 0.5376, 0.9558], ["O", 0.3634, 0.3858, 0.9786], ["O", 0.142, 0.887, 0.6503], ["Ta", 0.9092, 0.8374, 0.5192], ["O", 0.2455, 0.5869, 0.7607], ["O", 0.0003, 0.0882, 0.6737], ["O", 0.6992, 0.1699, 0.4514], ["O", 0.0206, 0.5792, 0.4682], ["Ba", 0.099, 0.9435, 0.826], ["O", 0.0285, 0.6666, 0.9625], ["Ta", 0.6865, 0.1075, 0.761], ["O", 0.7388, 0.7347, 0.7243], ["Ba", 0.7998, 0.4366, 0.7551], ["O", 0.4189, 0.1477, 0.5648], ["O", 0.8268, 0.1444, 0.7313], ["O", 0.9494, 0.9184, 0.463], ["Ba", 0.7644, 0.4964, 0.5237], ["O", 0.3288, 0.8987, 0.5433], ["O", 0.4985, 0.176, 0.8579], ["Ta", 0.1593, 0.0338, 0.6691], ["Ta", 0.6148, 0.6324, 0.9216], ["O", 0.0436, 0.6563, 0.8063], ["O", 0.0205, 0.7339, 0.8836], ["O", 0.4145, 0.6855, 0.811], ["Ta", 0.6205, 0.1673, 0.5028], ["O", 0.7432, 0.4984, 0.6832], ["O", 0.9222, 0.0075, 0.5378], ["O", 0.0447, 0.6386, 0.7108], ["O", 0.5099, 0.7317, 0.5378], ["Ba", 0.7549, 0.0211, 0.8811], ["Ta", 0.3092, 0.2383, 0.5895], ["Ta", 0.8234, 0.0846, 0.6742], ["O", 0.2309, 0.8331, 0.7523], ["Ba", 0.5211, 0.938, 0.5861], ["O", 0.8049, 0.6451, 0.7976], ["Ta", 0.1218, 0.5841, 0.5213], ["Ta", 0.3349, 0.4525, 0.9119], ["O", 0.7231, 0.0318, 0.9554], ["O", 0.7635, 0.2471, 0.5251], ["O", 0.1656, 0.2786, 0.5607], ["O", 0.8775, 0.3806, 0.9824], ["O", 0.315, 0.2544, 0.4685], ["O", 0.3759, 0.3317, 0.6326], ["O", 0.2645, 0.7516, 0.8759]]}, "structure_after_r2scan": {"lattice_angstrom": [[11.229, 0.0, 0.0], [0.0, 11.229, 0.0], [0.0, 0.0, 32.688]], "sites_fractional": [["Ge", 0.0167, 0.0073, 0.4304], ["Ge", 0.2246, 0.211, 0.4276], ["Ge", 0.9802, 0.4784, 0.429], ["Ge", 0.2656, 0.7589, 0.4267], ["Ge", 0.4833, 0.9687, 0.4347], ["Ge", 0.7749, 0.2713, 0.4189], ["Ge", 0.5248, 0.5229, 0.4274], ["Ge", 0.745, 0.727, 0.4341], ["Ge", 0.3725, 0.1064, 0.3875], ["Ge", 0.3783, 0.6235, 0.3844], ["Ge", 0.8846, 0.119, 0.3843], ["Ge", 0.875, 0.6197, 0.386], ["Si", 0.1286, 0.3709, 0.3895], ["Si", 0.1293, 0.8774, 0.3865], ["Si", 0.6261, 0.38, 0.3836], ["Si", 0.633, 0.8732, 0.3919], ["Si", 0.2485, 0.9948, 0.3425], ["Si", 0.2484, 0.4958, 0.345], ["Si", 0.7486, 0.9977, 0.3454], ["Si", 0.7482, 0.5022, 0.3423], ["Ge", 0.0065, 0.2526, 0.3432], ["Ge", 0.0021, 0.7505, 0.3447], ["Ge", 0.4977, 0.2466, 0.3453], ["Ge", 0.5073, 0.7558, 0.3445], ["Ge", 0.1264, 0.1236, 0.3006], ["Ge", 0.3736, 0.3764, 0.3006], ["Ge", 0.1264, 0.6236, 0.3006], ["Ge", 0.3736, 0.8764, 0.3006], ["Ge", 0.6264, 0.1236, 0.3006], ["Ge", 0.8736, 0.3764, 0.3006], ["Ge", 0.6264, 0.6236, 0.3006], ["Ge", 0.8736, 0.8764, 0.3006], ["Ge", 0.0014, 0.9986, 0.2567], ["Ge", 0.2486, 0.2514, 0.2567], ["Ge", 0.0014, 0.4986, 0.2567], ["Ge", 0.2486, 0.7514, 0.2567], ["Ge", 0.5014, 0.9986, 0.2567], ["Ge", 0.7486, 0.2514, 0.2567], ["Ge", 0.5014, 0.4986, 0.2567], ["Ge", 0.7486, 0.7514, 0.2567], ["Ge", 0.3736, 0.1236, 0.2137], ["Ge", 0.3736, 0.6236, 0.2137], ["Ge", 0.8736, 0.1236, 0.2137], ["Ge", 0.8736, 0.6236, 0.2137], ["Si", 0.1264, 0.3764, 0.2137], ["Si", 0.1264, 0.8764, 0.2137], ["Si", 0.6264, 0.3764, 0.2137], ["Si", 0.6264, 0.8764, 0.2137], ["Si", 0.2486, 0.9986, 0.1718], ["Si", 0.2486, 0.4986, 0.1718], ["Si", 0.7486, 0.9986, 0.1718], ["Si", 0.7486, 0.4986, 0.1718], ["Ge", 0.0014, 0.2514, 0.1718], ["Ge", 0.0014, 0.7514, 0.1718], ["Ge", 0.5014, 0.2514, 0.1718], ["Ge", 0.5014, 0.7514, 0.1718], ["Ge", 0.1264, 0.1236, 0.1288], ["Ge", 0.3736, 0.3764, 0.1288], ["Ge", 0.1264, 0.6236, 0.1288], ["Ge", 0.3736, 0.8764, 0.1288], ["Ge", 0.6264, 0.1236, 0.1288], ["Ge", 0.8736, 0.3764, 0.1288], ["Ge", 0.6264, 0.6236, 0.1288], ["Ge", 0.8736, 0.8764, 0.1288], ["Ge", 0.0034, 0.0019, 0.0836], ["Ge", 0.249, 0.254, 0.0835], ["Ge", 0.9965, 0.5056, 0.0855], ["Ge", 0.2467, 0.7516, 0.0844], ["Ge", 0.492, 0.0145, 0.084], ["Ge", 0.7436, 0.249, 0.0824], ["Ge", 0.5066, 0.4942, 0.083], ["Ge", 0.7405, 0.7544, 0.0862], ["Ge", 0.3381, 0.1052, 0.0365], ["Ge", 0.3804, 0.6281, 0.0425], ["Ge", 0.8716, 0.1207, 0.0398], ["Ge", 0.8511, 0.6146, 0.0442], ["Si", 0.1264, 0.3894, 0.0427], ["Si", 0.1269, 0.8766, 0.0397], ["Si", 0.6169, 0.3642, 0.0344], ["Si", 0.6302, 0.8953, 0.0457], ["Si", 0.2397, 0.9277, 0.9802], ["Si", 0.2729, 0.4906, 0.002], ["Si", 0.7714, 0.9738, 0.9975], ["Si", 0.7631, 0.4728, 0.9975], ["Ge", 0.9801, 0.2796, 0.004], ["Ge", 0.9679, 0.7579, 0.0081], ["Ge", 0.4547, 0.2472, 0.9909], ["Ge", 0.4855, 0.7918, 0.0065], ["Ta", 0.3369, 0.5414, 0.8047], ["O", 0.2013, 0.0998, 0.6301], ["O", 0.236, 0.1022, 0.8754], ["Ta", 0.0977, 0.6921, 0.7564], ["O", 0.5764, 0.8046, 0.6516], ["O", 0.8967, 0.2683, 0.592], ["O", 0.3827, 0.2911, 0.7223], ["O", 0.5276, 0.0275, 0.4823], ["O", 0.9925, 0.3626, 0.7996], ["O", 0.6715, 0.434, 0.5955], ["O", 0.6087, 0.2593, 0.7663], ["O", 0.632, 0.0375, 0.6998], ["Ta", 0.1259, 0.6878, 0.9227], ["Ta", 0.0443, 0.3844, 0.5874], ["Ta", 0.1215, 0.2689, 0.7741], ["Ta", 0.1068, 0.138, 0.9144], ["O", 0.1999, 0.4311, 0.8178], ["O", 0.4679, 0.857, 0.7275], ["O", 0.9887, 0.4519, 0.5356], ["Ba", 0.9245, 0.7147, 0.6463], ["Ta", 0.4352, 0.253, 0.7741], ["O", 0.4724, 0.1904, 0.9388], ["O", 0.4472, 0.9781, 0.881], ["O", 0.4862, 0.5237, 0.9262], ["O", 0.0427, 0.2305, 0.9575], ["O", 0.6879, 0.9111, 0.766], ["O", 0.1345, 0.5277, 0.5807], ["O", 0.7047, 0.0886, 0.8205], ["O", 0.4539, 0.487, 0.475], ["O", 0.5266, 0.7432, 0.882], ["O", 0.7729, 0.2545, 0.6692], ["O", 0.3044, 0.308, 0.9025], ["O", 0.7979, 0.9052, 0.6813], ["Ta", 0.3977, 0.1448, 0.8868], ["O", 0.2058, 0.0466, 0.9542], ["O", 0.5262, 0.2896, 0.5112], ["O", 0.5754, 0.748, 0.9624], ["O", 0.2422, 0.5653, 0.9586], ["O", 0.2802, 0.6346, 0.5433], ["Ta", 0.3595, 0.7601, 0.5156], ["O", 0.1144, 0.1197, 0.4501], ["O", 0.9168, 0.5068, 0.8637], ["O", 0.0646, 0.2785, 0.877], ["O", 0.3813, 0.8922, 0.983], ["O", 0.9563, 0.8247, 0.7546], ["O", 0.3363, 0.9235, 0.8116], ["O", 0.215, 0.4514, 0.4953], ["Ta", 0.6357, 0.8579, 0.699], ["O", 0.8471, 0.8337, 0.8295], ["Ta", 0.347, 0.9367, 0.7528], ["Ta", 0.0587, 0.4225, 0.8513], ["O", 0.2268, 0.6978, 0.4741], ["Ta", 0.2725, 0.3611, 0.6787], ["O", 0.927, 0.4765, 0.6222], ["O", 0.0371, 0.7301, 0.5296], ["O", 0.2546, 0.0313, 0.7154], ["O", 0.1506, 0.3497, 0.6364], ["O", 0.4437, 0.4298, 0.7863], ["Ta", 0.3936, 0.8186, 0.8561], ["O", 0.6419, 0.6105, 0.4492], ["O", 0.7979, 0.7523, 0.4848], ["O", 0.3646, 0.5231, 0.8626], ["O", 0.9971, 0.0373, 0.8959], ["Ta", 0.8802, 0.6705, 0.851], ["O", 0.829, 0.7864, 0.5675], ["O", 0.3216, 0.5099, 0.6733], ["Ta", 0.7817, 0.3967, 0.6353], ["O", 0.1844, 0.8196, 0.9514], ["O", 0.3518, 0.3668, 0.561], ["Ta", 0.8236, 0.1242, 0.5679], ["O", 0.6656, 0.0625, 0.5507], ["Ba", 0.4399, 0.5497, 0.6032], ["Ta", 0.3603, 0.3716, 0.5035], ["O", 0.388, 0.8447, 0.4538], ["O", 0.8666, 0.8665, 0.9864], ["O", 0.1436, 0.3182, 0.7205], ["O", 0.2741, 0.2214, 0.792], ["O", 0.4684, 0.077, 0.7651], ["O", 0.152, 0.5243, 0.8935], ["O", 0.8618, 0.3781, 0.4478], ["Ta", 0.8044, 0.7874, 0.7712], ["O", 0.751, 0.6761, 0.8886], ["O", 0.057, 0.1242, 0.7752], ["O", 0.7793, 0.0704, 0.6209], ["O", 0.7116, 0.5412, 0.9574], ["O", 0.3537, 0.3857, 0.9786], ["O", 0.1063, 0.8725, 0.6595], ["Ta", 0.9078, 0.8341, 0.5222], ["O", 0.2338, 0.5888, 0.7614], ["O", 0.9741, 0.0825, 0.681], ["O", 0.6845, 0.1789, 0.4502], ["O", 0.0159, 0.5683, 0.4703], ["Ba", 0.0741, 0.9439, 0.8247], ["O", 0.0137, 0.6682, 0.964], ["Ta", 0.6625, 0.0925, 0.7679], ["O", 0.7176, 0.722, 0.7247], ["Ba", 0.7811, 0.4227, 0.7485], ["O", 0.3832, 0.1227, 0.5696], ["O", 0.8044, 0.1317, 0.7398], ["O", 0.9563, 0.9275, 0.4705], ["Ba", 0.7655, 0.4843, 0.5198], ["O", 0.317, 0.8854, 0.5446], ["O", 0.461, 0.2124, 0.8414], ["Ta", 0.1305, 0.0226, 0.6738], ["Ta", 0.6086, 0.6381, 0.9228], ["O", 0.0344, 0.6598, 0.8092], ["O", 0.0088, 0.7383, 0.8852], ["O", 0.4027, 0.6979, 0.8122], ["Ta", 0.6225, 0.1613, 0.5036], ["O", 0.7463, 0.4979, 0.6769], ["O", 0.9174, 0.004, 0.5467], ["O", 0.0175, 0.621, 0.7155], ["O", 0.504, 0.7276, 0.5395], ["Ba", 0.7142, 0.9628, 0.8868], ["Ta", 0.2828, 0.2211, 0.594], ["Ta", 0.7999, 0.0841, 0.6804], ["O", 0.2075, 0.8292, 0.7532], ["Ba", 0.5106, 0.9305, 0.5859], ["O", 0.7963, 0.6328, 0.7988], ["Ta", 0.1196, 0.575, 0.5217], ["Ta", 0.3244, 0.4647, 0.9136], ["O", 0.7128, 0.0284, 0.9581], ["O", 0.7723, 0.2333, 0.5233], ["O", 0.1382, 0.2572, 0.5635], ["O", 0.8714, 0.3844, 0.9848], ["O", 0.3157, 0.2428, 0.4711], ["O", 0.3747, 0.2849, 0.6397], ["O", 0.2587, 0.7632, 0.8806]]}, "definitions": "The barrier for holes is the channel's valence edge less the insulator's, and that for electrons is the insulator's conduction edge less the channel's. By our own rule, the glass's valence edge passes over one filled level for every 20 anions, which in oxides usually puts it 0.2 to 0.7 eV under the highest, and with nitrogen can put it further. Its conduction edge passes over up to as many empty levels that are spread over fewer than ten atoms.", "run_times": ["r²SCAN and HSE06 on the channel's crystal in our DFT code (8 atoms): 227 s on 16 vCPUs (AMD EPYC).", "melt, quench and vibrations of the glass with PET-MAD, 6 runs (96 atoms): 2,279 to 2,693 s each on 4 vCPUs (AMD EPYC).", "r²SCAN relaxation of the glass in our DFT code, 6 runs (96 atoms): 522 to 779 s each on 16 vCPUs (AMD EPYC, Intel Xeon).", "levels of the glass in our DFT code, once with HSE06 and twice with dielectric-dependent PBE0, 6 runs (96 atoms): 203 to 395 s each on 16 vCPUs (AMD EPYC).", "melt and quench of the insulator on the channel with PET-MAD, 10 runs (216 atoms): 884 to 1,114 s each on 16 vCPUs (AMD EPYC, Intel Xeon).", "r²SCAN relaxation of the stack in our DFT code, 10 runs (216 atoms): 244 to 670 s each on 16 vCPUs (AMD EPYC, Intel Xeon)."]}